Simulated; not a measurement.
{"formula": "Ti12RhAl3", "space_group": "P4/mmm", "property": "magnetic ground state among collinear orders", "method": {"name": "r²SCAN", "program": "dft", "known_error": "On metals with no moment on V to Ni or in an f shell in our tests, it told rightly whether a magnet has a net moment or is an antiferromagnet in 4 of 7, gave moments to 7 of 18 that have no magnetic order, and made weak magnets' moments several times too large. Its competing phases and elements may have used any of our builds. Put on one zero, their energies agreed within 0.13 meV per atom in nine of ten, but about one magnetic run in fifty ended in another state."}, "notes": ["The moments are spins alone, and a site's is that within a sphere whose radius is about 0.4 of its atom's shortest bond.", "A label such as Ti3 counts that element's sites, in the structure's order."], "caution": "Some of these results are doubtful; see the notes after them.", "structure": {"cell": {"a": 3.982, "c": 16.532}, "sites": [["Ti", "1a", 0, 0, 0], ["Ti", "1b", 0, 0, 0.5], ["Ti", "2g", 0, 0, 0.2485], ["Ti", "4i", 0, 0.5, 0.125], ["Ti", "4i", 0, 0.5, 0.3761], ["Rh", "1c", 0.5, 0.5, 0], ["Al", "1d", 0.5, 0.5, 0.5], ["Al", "2h", 0.5, 0.5, 0.249]], "relaxed_in": "r²SCAN", "starting_structure": "a calculated one from the Alexandria database"}, "values": {"magnetic_order": "antiferromagnetic", "kind_of_order_is_decided_in_this_method": false, "net_moment_μB_per_formula_unit": 0.0, "site_moments_μB": {"Ti3": [0.16, -0.16], "Ti4": [0.28, -0.28], "Ti5": [0.36, -0.36]}, "list_of_orders": [{"order": "spins opposed in none of the Ti4–Ti4 pairs at 2.82 Å and all of the Ti5–Ti5 pairs at 4.07 Å (0.3 μB on only 4/5 of the Ti)", "energy_meV_per_magnetic_atom": -1.3}, {"order": "spins opposed in all of the Ti4–Ti4 pairs at 2.82 Å and all of the Ti5–Ti5 pairs at 4.07 Å (0.3 μB on only 4/5 of the Ti)", "energy_meV_per_magnetic_atom": -0.9}, {"order": "no moments", "energy_meV_per_magnetic_atom": 0}]}, "ground_state": {"method": "r²SCAN", "program": "dft", "energy_above_hull_meV_per_atom": 82}, "notes_on_the_results": {"notes": ["By their coarse meshes of k-points, the list's energies can be several meV off.", "The magnetic order is undecided, since the lowest states are too close to rank with confidence. The values are for one of them. Spins are parallel out to 3.98 Å, and opposed in all of the Ti5–Ti5 pairs at 4.10 Å and in all of the Ti4–Ti4 pairs at 4.13 Å. That leaves out the Ti atoms with smaller moments. The spins form alternating (001) layers, 4.2 Å apart. DFT often gives a metal weak moments that the real one lacks, so this one's may not be real.", "This is the lowest state found from 14 collinear starts. The list's distances and energies, per magnetic atom, are from rougher runs with fewer k-points, on the structure relaxed from parallel spins. The order that ends lowest has none of Ti4–Ti4 at 2.82 Å, all of Ti3–Ti4 at 2.85 Å and all of Ti5–Ti5 at 4.07 Å opposed. With the two compared states relaxed and with the full k-points, this state lies 1.8 meV per magnetic atom below the state without moments. The atoms that count as magnetic here are 2/3 of the Ti."]}}